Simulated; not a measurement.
{"formula": "Cu2NiTeO6", "space_group": "I2_12_12_1", "property": "magnetic ground state among collinear orders", "method": {"name": "r²SCAN+U (U = 3 eV on Cu and 2.4 eV on Ni)", "program": "dft", "known_error": "On oxides and halides with a U in our tests, it told rightly whether a magnet has a net moment or is an antiferromagnet in 158 of 184, missed measured ordered moments by 0.3 μB on average, and gave an order to 10 of 11 that really have none. Its competing phases and elements may have used any of our builds. Put on one zero, their energies agreed within 0.13 meV per atom in nine of ten, but about one magnetic run in fifty ended in another state."}, "notes": ["The moments are spins alone, and a site's is that within a sphere whose radius is about 0.4 of its atom's shortest bond.", "A label such as Cu1 counts that element's sites, in the structure's order.", "The values with spin–orbit coupling rest on a further run, with no atom moved and the spins started along c. All the others leave it out.", "In our tests on ten oxides and oxychlorides of divalent Cu, the gap in r²SCAN with a U missed measured ones by 0.4 eV on average, and was from 1.0 too narrow to 0.4 too wide.", "Where Cu is beyond divalent, the gap and the moments can be false: r²SCAN with a U gave both to LaCuO₃, whose films are paramagnetic metals (Wang et al., arXiv:2504.07369, 2025)."], "caution": "Some of these results are doubtful; see the notes after them.", "values": {"magnetic_order": "ferrimagnetic", "kind_of_order_is_decided_in_this_method": true, "net_moment_μB_per_formula_unit": 1.0, "magnetisation_T": 0.11, "site_moments_μB": {"Cu1": -0.72, "Cu2": -0.72, "Cu3": 0.72, "Cu4": -0.72, "Ni1": 1.68, "Ni2": 1.68, "O5": -0.05}, "with_spin_orbit": {"sizes_of_spin_moments_μB": {"Cu": 0.71, "Ni": 1.68}, "net_spin_moment_μB_per_formula_unit": 1.0}, "without_it_on_the_same_k_points": {"sizes_of_spin_moments_μB": {"Cu": 0.72, "Ni": 1.68}, "net_spin_moment_μB_per_formula_unit": 1.0}, "list_of_orders": [{"order": "the ground state's order (spins opposed in all of the Cu4–Ni2 pairs at 3.11 Å, all of the Cu2–Ni1 pairs at 3.14 Å, all of the Cu4–Ni1 pairs at 3.20 Å and all of the Cu1–Cu3 pairs at 3.20 Å)", "energy_meV_per_magnetic_atom": -9.0}, {"order": "spins opposed in all of the Cu4–Ni2 pairs at 3.11 Å, half of the Cu2–Ni1 pairs at 3.14 Å, half of the Cu4–Ni1 pairs at 3.20 Å and half of the Cu1–Cu3 pairs at 3.20 Å", "energy_meV_per_magnetic_atom": -7.0}, {"order": "spins opposed in all of the Cu4–Ni2 pairs at 3.11 Å, all of the Cu2–Ni1 pairs at 3.14 Å, none of the Cu4–Ni1 pairs at 3.20 Å and half of the Cu1–Cu3 pairs at 3.20 Å", "energy_meV_per_magnetic_atom": -6.8}, {"order": "Cu opposed to Ni (spins opposed in all of the Cu4–Ni2 pairs at 3.11 Å, all of the Cu2–Ni1 pairs at 3.14 Å, all of the Cu4–Ni1 pairs at 3.20 Å and none of the Cu1–Cu3 pairs at 3.20 Å)", "energy_meV_per_magnetic_atom": -5.5}, {"order": "parallel spins", "energy_meV_per_magnetic_atom": 0}]}, "structure": {"cell": {"a": 9.522, "b": 9.534, "c": 9.596}, "sites": [["Cu", "4a", 0.0301, 0, 0.25], ["Cu", "4b", 0.25, 0.4704, 0], ["Cu", "4c", 0, 0.25, 0.0284], ["Cu", "4c", 0, 0.25, 0.5303], ["Ni", "4a", 0.5392, 0, 0.25], ["Ni", "4b", 0.25, 0.9589, 0], ["Te", "8d", 0.2481, 0.2491, 0.2507], ["O", "8d", 0.1043, 0.3684, 0.1693], ["O", "8d", 0.1083, 0.128, 0.6663], ["O", "8d", 0.1253, 0.3315, 0.8893], ["O", "8d", 0.1275, 0.1758, 0.3937], ["O", "8d", 0.1747, 0.104, 0.1325], ["O", "8d", 0.1779, 0.395, 0.6312]], "relaxed_in": "r²SCAN+U (U = 3 eV on Cu and 2.4 eV on Ni)", "starting_structure": "a calculated one from the Materials Project"}, "ground_state": {"method": "r²SCAN+U", "program": "dft", "energy_above_hull_meV_per_atom": 15}, "notes_on_the_results": {"notes": ["By their coarse meshes of k-points, the list's energies can be several meV off.", "Spins are opposed in all of the Cu4–Ni2 pairs at 3.12 Å and in all of the Cu2–Ni1 pairs at 3.14 Å.", "This is the lowest state found from 76 collinear starts. The list's distances and energies, per Cu or Ni atom, are from rougher runs with fewer k-points, on the structure relaxed from parallel spins. With the two compared states relaxed and with the full k-points, this state lies 9.6 meV per Cu or Ni atom below parallel spins. The list leaves out further states, from −6.8 up.", "The electrons with a U may settle in several states, and this is the lowest that a search found in this cell."]}}